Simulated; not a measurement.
{"property": "local vibrational modes of a defect", "host": "bulk hexagonal BN", "formula": "BN", "defect": "Mg on a site of B paired with N on a site of B", "symbol": "Mg_B–N_B", "charge": "+2", "space_group_of_the_host": "P6_3/mmc", "series": ["Local modes of N on a site of B paired with another defect, in bulk hexagonal BN", "Local modes of Mg_B–N_B in bulk hexagonal BN, by charge", "Local modes of Mg_B–N_B(+2) across hosts"], "method": "Every value is calculated by DFT, and not measured, in the plane-wave PAW program VASP 6.6.1, and is in the meta-GGA r²SCAN unless it's under another method's name. The cell has 96 sites, on the measured lattice (Wyckoff, Crystal Structures, volume 1, 1963), with one mean-value k-point, a cutoff of 500 eV and the PAW files B_GW, Mg and N_GW_new. Its charge has a uniform background, and its forces no correction for that. Each run began with a rough one in PBEsol, from neutral atoms, whose mismatch in charge can set off a BRMIX warning there. The form and spin that it starts from were the lowest at this charge in HSE06, in a search of many sites, shapes and spins in our DFT code, on an earlier build, in which this charge is stable for some Fermi levels. That leaves out states whose carrier spreads into the host's bands. Such a search misses a lower form in about 4% of cases. r²SCAN relaxed that start, and moved the light atom (N#1) by ±0.02 Å along three axes. The other force constants began as the perfect supercell's in r²SCAN, with guessed springs for new bonds. Those that a local mode needs were then calculated, by further moves along it, until at least 95% of it lay along calculated moves. That analysis is by our own code. To compare methods, the screened hybrid HSE06 and the GGAs PBEsol and RPBE were each set to relax the defect in that cell, and to move one light atom there along its stiffest axis. All keep that one lattice. Each method's own would change its values. There is no dispersion term, spin–orbit coupling, temperature or zero-point expansion of the lattice.", "lab_check": "For modes of heavier atoms, r²SCAN passed a check against 45 measured lines in semiconductors, with none in an oxide. It found no mode for one. Its harmonic values of the rest were 2.0% off on average and 9% at worst, and its changes between defects in one host were 8% off, with the right sign in 269 of the 270 that were over 3%. HSE06 was about 2% off, and PBEsol and RPBE 3 to 4% too low. Over both H and heavier atoms, 45 isotope shifts were 4.6% off. Most of the measured lines were read in abstracts, reviews and tables, and no mode in a gap of the host's bands was among them.", "known_error": "In 95 defects in oxides, nitrides and other crystals with wide gaps, a cell of about twice this size changed local modes by 0.5% on average and 2.6% at most, but for one that relaxed otherwise. A 2×2×2 k-mesh changed those of about 120 defects by 0.2% on average and 3% at most. Harder PAW files at 950 eV changed 115 defects' modes by 0.5% on average and 7% at most. Moving every atom changed three defects' by at most 0.2%. A mode near a band's edge can count as local in one cell and not in another, and one can be missed if it's weakly localised, above all in a gap, or if it lies mostly on a displaced neighbour. Under 1,000 cm⁻¹ HSE06's values, which come from its forces, are now and then rough. ", "definitions": "A local mode here lies outside the perfect crystal's phonon bands (over 1% above their top, or in a gap and 2.5% clear of them), and has at least 30% of its kinetic energy on the light atoms and their neighbours. The defect's other atoms may have modes of their own, which are given apart, and only where they were calculated and lie over 2% above the bands. The point group is that of the atoms within about 3 Å of the defect, to 0.05 Å. Modes that it makes degenerate are given as one, at their mean, since the cell's shape and its k-points can split them, and can lower the point group too. Wavenumbers are harmonic unless they're called anharmonic, and are for each element's commonest isotope. Whether a mode shows in infrared absorption or Raman scattering isn't calculated. A light atom's force constants and own wavenumbers are with every other atom held, along its three principal axes, and aren't lines of a spectrum. Its quartiles are those of the wavenumbers among which its kinetic energy along that axis is shared once all atoms move. Inside the host's bands these are rough, since they rest mostly on the perfect crystal's force constants, and are no sharp lines. A small v is a vacancy.", "notes": ["In the search this charge was not stable in r²SCAN, so it may not occur in equilibrium."], "structure_in_r²SCAN": {"shape": "One Mg lies between the sites, with 4 N at 1.96 to 2.11 Å. One N lies on a 3-fold site of B, with 3 N at 1.28 to 1.38 Å. A 3-fold site of B is empty, 1.28 Å from the Mg and 2.57 Å from the N. Those two atoms are 2.91 Å apart.", "point_group": "C1", "atoms_Å": {"N#1": "0.000 0.000 0.000", "N#2": "-1.109 -0.612 0.155", "N#3": "0.033 1.354 -0.122", "N#4": "1.173 -0.726 -0.016", "Mg#5": "-1.216 -2.350 1.214", "N#6": "0.045 -3.046 -0.108", "N#7": "-2.574 -3.070 -0.011"}, "largest_force_left_eV/Å": 0.006}, "electrons_in_r²SCAN": {"net_spin_μB": 1, "moments_in_the_atoms'_spheres_μB": {"N#6": 0.24, "N#7": 0.43}, "least_gap_within_one_spin_at_the_k_point_eV": 0.97, "energies_of_other_net_spins_above_it_unrelaxed_eV": {"3 μB": 1.96}}, "top_of_the_host's_phonon_bands_in_r²SCAN": "1541 cm⁻¹, from the force constants of a perfect cell of 168 sites. Those lack the long-range field of the longest longitudinal optical waves, which may lie higher, or in a gap. Without that field a gap among the optical bands can also close, and a mode in it then isn't listed.", "local_modes": "In r²SCAN none was found about N#1, whose motion is shared among the host's own modes, or only weakly localised.", "light_atoms_in_r²SCAN": [{"atom": "N#1", "neighbours_Å": {"N#2": 1.276, "N#3": 1.36, "N#4": 1.38}, "principal_axes": [{"axis": "-0.88 -0.46 0.11", "force_constant_eV/Å²": 72.7, "own_wavenumber_cm⁻¹": 1188, "quartiles_cm⁻¹": [660, 1360, 1490]}, {"axis": "-0.47 0.88 -0.08", "force_constant_eV/Å²": 54.4, "own_wavenumber_cm⁻¹": 1028, "quartiles_cm⁻¹": [660, 1150, 1180]}, {"axis": "0.06 0.12 0.99", "force_constant_eV/Å²": 19.9, "own_wavenumber_cm⁻¹": 621, "quartiles_cm⁻¹": [610, 680, 710]}]}], "own_wavenumber_of_N#1_along_its_stiffest_axis": {"by_method_cm⁻¹": {"r²SCAN": 1188, "HSE06": 1230, "PBEsol": 1186, "RPBE": 1172}, "methods'_range_as_%_of_their_mean": 4.9}, "bonds_by_method_Å": {"N#1–N#2": {"r²SCAN": 1.276, "HSE06": 1.268, "PBEsol": 1.279, "RPBE": 1.284}}, "host_crystal": {"primitive_cell_Å": ["2.5040 0.0000 0.0000", "-1.2520 2.1685 0.0000", "0.0000 0.0000 6.6610"], "supercell_matrices": {"96 sites": [[3, 0, 1], [-3, 0, 1], [-2, -4, -1]]}}, "run_times": ["r²SCAN relaxation, force constants and local modes, in VASP, in the small cell (96 atoms): 2,899 s on 16 vCPUs (Intel Xeon).", "HSE06 relaxation and displacements, in VASP, in the small cell (96 atoms): 1,481 s on 32 vCPUs (Intel Xeon).", "PBEsol relaxation and displacements, in VASP, in the small cell (96 atoms): 441 s on 16 vCPUs (Intel Xeon).", "RPBE relaxation and displacements, in VASP, in the small cell (96 atoms): 499 s on 16 vCPUs (AMD EPYC).", "r²SCAN single point at another spin, in VASP, in the small cell (96 atoms): 194 s on 16 vCPUs (AMD EPYC)."]}